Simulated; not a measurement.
{"formula": "Cd4OS3", "space_group": "Pmn2_1", "property": "point defect", "of": {"defect": "N on S's site", "site": ["S", "4b", 0.2465, 0.3294, 0.1117]}, "method": {"name": "HSE06 supercell at one k-point, with the atoms held where r²SCAN left them after a search in PBEsol, and corrected for its size", "program": "VASP 6.6.1, with our DFT code for the band gap and the permittivities, and pydefect 0.10.1 for the correction"}, "notes": ["Only the nearest neighbours are listed, so longer bonds may be left out.", "The remaining notes are on the crystal's structure and ground state.", "The gap of an oxide of Zn, Cd, In or tetravalent Sn in r²SCAN is often half the real one."], "caution": "Some of these results are doubtful; see the notes after them.", "values": {"host_band_gap_eV": 1.77, "stable_charges": [0, -1], "transition_levels": [{"charges": "0/-1", "above_valence_band_eV": 0.9, "below_conduction_band_eV": 0.87}]}, "structure": {"cell": {"a": 8.03, "b": 6.96, "c": 6.507}, "sites": [["Cd", "2a", 0, 0.1262, 0], ["Cd", "2a", 0, 0.8214, 0.4485], ["Cd", "4b", 0.2285, 0.6793, 0.0023], ["O", "2a", 0, 0.8263, 0.1096], ["S", "2a", 0, 0.1543, 0.6091], ["S", "4b", 0.2465, 0.3294, 0.1117]], "relaxed_in": "r²SCAN", "starting_structure": "a calculated one from the Alexandria database"}, "ground_state": {"method": "r²SCAN", "program": "our DFT code", "energy_above_hull_meV_per_atom": 37, "magnetic_order": "none"}, "notes_on_the_results": {"notes": ["Charges from +1 to −1 were calculated, in a supercell of 48 atoms whose images lie 9.5 Å apart. There, at one mean-value k-point, away from Γ, VASP relaxed ten defect structures with PBEsol, and then, with r²SCAN, the best at each charge that the defect held. A relaxation stops, often at its first step in the second functional, once it is predicted to gain under 4 meV more in the first or 8 meV in the second, and that gain is counted. One that runs out of steps may have up to 50 meV left. The size correction (after Kumagai and Oba) uses a static permittivity of 9.5 to 10.3 by axis. Of two sites it is on the one that is lowest at a charge of −1, by 0.08 eV in PBEsol. Its other charges were started only there, and on another site its levels may differ.", "VASP then ran HSE06 on two of the defect's structures and on the perfect cell, with the atoms held. Those are the states that were stable in r²SCAN or might become so, and the hybrid hasn't tested any other charge. The valence-band top is the perfect cell's highest level, moved by r²SCAN's step from its k-point to the true top, and the gap of 1.8 eV is HSE06's by our DFT code.", "As the Fermi level rises through the gap, the defect's charge goes from 0 to −1. (0/−1) lies 0.90 eV above the valence-band top and 0.87 eV below the conduction-band bottom. No positive state was found to be stable in the gap.", "Counting from the valence-band top, the study from r²SCAN's energies, in the same gap, has (0/−1) at 0.94 eV.", "At a charge of −1, it has 4 Cd at 2.18 Å, where S had 4 Cd at 2.52 to 2.55 Å. At a charge of 0, with one unpaired electron and 72% of the atoms' spin on one N, it has 4 Cd at 2.25 Å, where S had 4 Cd at 2.52 to 2.55 Å.", "At a charge of +1 at least one starting structure didn't settle, or rearranged the whole cell, and is left out."], "on_the_method": {"known_error": "Only two deep acceptors' levels were checked, which were 0.06 and 0.13 eV deeper than measured."}}, "run_times": {"this_property": ["Our DFT code, r²SCAN single point (16 atoms, 36 k-points): 18 s on 4 vCPUs (AMD EPYC).", "Our DFT code, HSE06 single point (16 atoms, 54 k-points): 3.5 min on 16 vCPUs (AMD EPYC).", "Our DFT code, r²SCAN single point with band energies (16 atoms, 54 k-points, bands at 4 k-points): 21 s on 4 vCPUs (AMD EPYC).", "Our DFT code, r²SCAN DFPT Γ-point phonons, permittivity and Born charges with their ground state (16 atoms, 72 k-points, 336-point k-mesh for the density and further k-points of its own for the field's response): 6.7 min on 16 vCPUs (AMD EPYC).", "pydefect, finite-size charge corrections, 11 runs: 2 to 3 s each on 4 vCPUs (AMD EPYC), summing to 24 s.", "Its runs, timed or not, include those on the perfect crystal, and the semilocal search for the defect's structures."]}}